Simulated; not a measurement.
{"formula": "MgMnTe2", "space_group": "P-4m2", "property": "electronic permittivity and Born charges", "method": {"name": "HSE06 perturbation theory, with the ions held, on the structure from r²SCAN+rVV10, in its magnetic order", "program": "dft", "known_error": "In our tests of HSE06 on 15 magnetic insulators, beside four in which it gave no value or didn't finish, the electronic permittivity was typically 6% from the measured one, and no crystal's mean error was much over 10%, except in two compounds of Eu, whose values were 20 and 51% too high."}, "notes": ["The indices and the reflectance, at normal incidence, hold well below the gap and above the vibrations, and the polarisability is by Clausius and Mossotti's relation. A single permittivity is a mean over directions, and the single index and the reflectance follow from the mean electronic permittivity. The principal indices are listed lowest first, and the birefringence is their spread.", "Tensors have x along a and y in the plane of a and b, and a Born tensor is that of the atom at its site's listed position, with a row for each direction of the field.", "The structure's stability wasn't tested in HSE06.", "The values leave out spin–orbit coupling.", "The remaining notes are on the crystal's structure and ground state.", "Without a U, the gap in r²SCAN+rVV10 of a compound with moments on an open d shell can be several times too narrow.", "With spin–orbit coupling a gap in r²SCAN+rVV10 is usually too narrow, so it needn't be nearer the real one than the gap without.", "r²SCAN+rVV10 can choose the wrong magnetic order, or give one to a crystal that really has none."], "caution": "Some of these results are doubtful; see the notes after them.", "values": {"electronic_permittivity": 5.5, "refractive_index": 2.34, "principal_refractive_indices": [2.331, 2.351, 2.351], "birefringence": 0.019, "reflectance_below_the_gap": 0.162, "electronic_polarisability_Å3_per_formula_unit": 18.4, "electronic_permittivity_tensor": [[5.53, 0, 0], [0, 5.53, 0], [0, 0, 5.44]], "born_charges_e": [{"site": "Mg", "mean": 1.96, "tensor": [[1.87, 0, 0], [0, 1.87, 0], [0, 0, 2.15]]}, {"site": "Mn", "mean": 1.8, "tensor": [[1.9, 0, 0], [0, 1.9, 0], [0, 0, 1.59]]}, {"site": "Te", "mean": -1.88, "tensor": [[-2.03, 0, 0], [0, -1.74, 0], [0, 0, -1.87]]}]}, "structure": {"cell": {"a": 4.495, "c": 6.363}, "sites": [["Mg", "1a", 0, 0, 0], ["Mn", "1c", 0.5, 0.5, 0.5], ["Te", "2g", 0, 0.5, 0.2576]], "relaxed_in": "r²SCAN+rVV10", "starting_structure": "a calculated one from the Materials Project"}, "ground_state": {"method": "r²SCAN+rVV10", "program": "dft", "energy_above_hull_meV_per_atom": 19, "magnetic_order": "antiferromagnetic"}, "notes_on_the_results": {"notes": ["Those differ slightly, which adds to the error of any difference between the runs, and can by itself fail a check.", "The field's first k-mesh was too coarse, so HSE06's response is from a finer one."]}, "run_times": {"this_property": ["HSE06 single point (8 atoms, 16 k-points, spin-polarised): 9 s on 16 vCPUs (AMD EPYC).", "HSE06 DFPT permittivity and Born charges with their ground state (8 atoms, 16 k-points, spin-polarised): 6.2 min on 32 vCPUs (Intel Xeon).", "PBEsol+U single point (8 atoms, 32 k-points, spin-polarised): 5 s on 4 vCPUs (AMD EPYC 9R45).", "PBEsol+U single point (8 atoms, 147 k-points, spin-polarised): 13 s on 4 vCPUs (Intel Xeon).", "PBEsol+U single point with band energies, 2 runs (8 atoms, 147 k-points, spin-polarised): 13 s (bands at 3 k-points) and 33 s (bands at 39 k-points) on 4 vCPUs (Intel Xeon).", "PBEsol+U DFPT permittivity and Born charges with their ground state (8 atoms, 16 k-points, spin-polarised): 48 s on 4 vCPUs (AMD EPYC).", "PBEsol+U DFPT permittivity and Born charges with their ground state (8 atoms, 75 k-points, further k-points of its own for the field's response, spin-polarised): 20 s on 16 vCPUs (AMD EPYC).", "HSE06 DFPT permittivity and Born charges with their ground state (8 atoms, 75 k-points, further k-points of its own for the field's response, spin-polarised): 4.2 min on 32 vCPUs (AMD EPYC).", "Together these used 5.8 vCPU-hours."]}}